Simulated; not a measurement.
{"formula": "Ce6O5N", "space_group": "C2/m", "property": "band gap", "method": {"name": "HSE06, without phonons or spin–orbit coupling", "program": "dft", "known_error": "In our tests HSE06 left no gap in two magnets that are measured to have one of about 1 eV or more."}, "notes": ["The calculation keeps the crystal's symmetry, so it could miss a gap that needs orbitals or charges to order, or atoms to pair.", "The remaining notes are on the crystal's structure and ground state.", "r²SCAN leaves the 4f electron of trivalent Ce at the Fermi level, which can make an insulator a metal. A partly filled 4f shell has several states in r²SCAN, and a calculation can end in one that is up to 0.1 eV per atom above the lowest.", "Without a U, r²SCAN can turn an insulating oxide or halide with moments into a metal.", "r²SCAN can give a metal moments that are too large, or that the real one lacks, and can choose the wrong order."], "caution": "Some of these results are doubtful; see the notes after them.", "structure": {"cell": {"a": 6.162, "b": 10.674, "c": 6.156, "beta": 109.51}, "sites": [["Ce", "4i", 0.2514, 0, 0.7474], ["Ce", "8j", 0.2485, 0.3345, 0.7491], ["O", "2a", 0, 0, 0], ["O", "4g", 0, 0.3361, 0], ["O", "4h", 0, 0.1671, 0.5], ["N", "2d", 0, 0.5, 0.5]], "relaxed_in": "r²SCAN", "starting_structure": "a calculated one from the Alexandria database"}, "values": {"band_gap_eV": 0.0, "sizes_of_the_largest_moments_within_atomic_spheres_μB": {"Ce": 0.93}}, "ground_state": {"method": "r²SCAN", "program": "dft", "energy_above_hull_meV_per_atom": 0, "band_gap_eV": 0.0, "magnetic_order": "antiferromagnetic"}, "notes_on_the_results": {"notes": ["HSE06's state is the lower of two that were found with the d or f orbitals filled differently, by 3 meV per atom."]}, "run_times": {"this_property": ["HSE06 single point with band energies, 2 runs (12 atoms, 100 k-points, bands at 13 k-points, spin-polarised): 21 to 30 min each on 16 vCPUs (Intel Xeon).", "PBEsol+U single point, 2 runs (12 atoms, 18 k-points, spin-polarised): 24 to 52 s each on 4 vCPUs (Intel Xeon).", "PBEsol+U search for the lowest filling of the orbitals (12 atoms, 18 k-points, spin-polarised, light settings): 70 s on 4 vCPUs (Intel Xeon).", "Together these used 14 vCPU-hours."]}}